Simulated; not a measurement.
{"formula": "C18H11F5", "space_group": "P-1", "property": "relaxed structure and formation energy", "method": {"name": "r²SCAN+rVV10", "program": "dft", "known_error": "On molecular and organic crystals with hydrogen in our tests, none with a Hubbard U, it put 14 formation energies 0.1 eV per atom below their measured enthalpies, and made volumes 5% too small, on average. Its competing phases and elements may have used any of our builds. Put on one zero, their energies agreed within 0.13 meV per atom in nine of ten, but about one magnetic run in fifty ended in another state."}, "notes": ["The hull is built from a list of measured and predicted phases of these elements, in the same method. Most of those were relaxed by a learned potential and then loosely by DFT, which in a few left the potential's cell as it was.", "The formation energy leaves out zero-point energy, which matters with so much hydrogen.", "The cohesive energy is relative to free atoms, and not to free molecules.", "An organic compound can lie far above the hull and still keep, since its bonds change only over high barriers.", "The groups are judged by their atoms' distances, and leave out bonds to metals.", "A label such as C1 counts that element's sites, in the structure's order.", "The formation energy is relative to graphite, H₂ molecules and F₂ molecules.", "Our list of phases has no other structure of this formula, so none was compared."], "caution": "Some of these results are doubtful; see the notes after them.", "structure": {"cell": {"a": 5.915, "b": 8.299, "c": 13.872, "alpha": 80.61, "beta": 91.31, "gamma": 84.19}, "sites": [["C", "2i", 0.008, 0.355, 0.2718], ["C", "2i", 0.0096, 0.4417, 0.876], ["C", "2i", 0.0181, 0.1461, 0.7216], ["C", "2i", 0.0233, 0.9421, 0.8705], ["C", "2i", 0.0908, 0.725, 0.6409], ["C", "2i", 0.109, 0.5123, 0.7923], ["C", "2i", 0.1164, 0.2275, 0.635], ["C", "2i", 0.124, 0.0119, 0.7873], ["C", "2i", 0.1928, 0.9964, 0.1079], ["C", "2i", 0.1984, 0.7934, 0.2521], ["C", "2i", 0.209, 0.499, 0.102], ["C", "2i", 0.2275, 0.2966, 0.2482], ["C", "2i", 0.3031, 0.8617, 0.1695], ["C", "2i", 0.2957, 0.6794, 0.606], ["C", "2i", 0.3182, 0.1827, 0.5968], ["C", "2i", 0.3272, 0.3679, 0.1644], ["C", "2i", 0.3882, 0.7689, 0.5224], ["C", "2i", 0.4048, 0.274, 0.5124], ["H", "2i", -0.0102, 0.8334, 0.6008], ["H", "2i", 0.0151, 0.3373, 0.5975], ["H", "2i", 0.1025, 0.3397, 0.9246], ["H", "2i", 0.279, 0.4646, 0.7766], ["H", "2i", 0.2858, 0.5546, 0.0363], ["H", "2i", 0.3195, 0.194, 0.2969], ["H", "2i", 0.2862, 0.8789, 0.4847], ["H", "2i", 0.3021, 0.3841, 0.4753], ["H", "2i", 0.3999, 0.5707, 0.6432], ["H", "2i", 0.4242, 0.0732, 0.6311], ["H", "2i", 0.4968, 0.321, 0.1477], ["F", "2i", 0.1317, 0.8129, 0.9294], ["F", "2i", 0.2927, 0.067, 0.0295], ["F", "2i", 0.3078, 0.6595, 0.3068], ["F", "2i", 0.333, 0.9453, 0.7719], ["F", "2i", 0.5075, 0.7972, 0.1478]], "relaxed_in": "r²SCAN+rVV10", "before_relaxation": {"source": "a measured one from the Crystallography Open Database", "space_group": "P-1", "cell": {"a": 6.091, "b": 8.179, "c": 14.72, "alpha": 78.67, "beta": 87.64, "gamma": 83.47}, "sites": [["C", "2i", 0.0033, 0.3591, 0.2718], ["C", "2i", 0.0128, 0.4451, 0.8741], ["C", "2i", 0.0198, 0.1435, 0.7194], ["C", "2i", 0.0291, 0.9454, 0.8665], ["C", "2i", 0.0977, 0.72, 0.6412], ["C", "2i", 0.111, 0.5137, 0.7916], ["C", "2i", 0.1174, 0.2246, 0.6324], ["C", "2i", 0.1247, 0.0137, 0.7841], ["C", "2i", 0.1846, 0.9951, 0.1113], ["C", "2i", 0.1948, 0.8002, 0.2539], ["C", "2i", 0.2027, 0.4984, 0.1044], ["C", "2i", 0.2206, 0.3035, 0.2497], ["C", "2i", 0.293, 0.8665, 0.1723], ["C", "2i", 0.3001, 0.6786, 0.6072], ["C", "2i", 0.3151, 0.1829, 0.5949], ["C", "2i", 0.3174, 0.3737, 0.1668], ["C", "2i", 0.3939, 0.7661, 0.5237], ["C", "2i", 0.4031, 0.2729, 0.5106], ["H", "2i", 0.0104, 0.8109, 0.6046], ["H", "2i", 0.0303, 0.3185, 0.5982], ["H", "2i", 0.0932, 0.3587, 0.9165], ["H", "2i", 0.2587, 0.4738, 0.7776], ["H", "2i", 0.2704, 0.5452, 0.0474], ["H", "2i", 0.302, 0.2171, 0.2917], ["H", "2i", 0.3057, 0.8595, 0.4895], ["H", "2i", 0.3129, 0.3656, 0.4769], ["H", "2i", 0.387, 0.5843, 0.6412], ["H", "2i", 0.4029, 0.0868, 0.6265], ["H", "2i", 0.4655, 0.3353, 0.1527], ["F", "2i", 0.1379, 0.8194, 0.9256], ["F", "2i", 0.2792, 0.0633, 0.0312], ["F", "2i", 0.3077, 0.6719, 0.3106], ["F", "2i", 0.3321, 0.9482, 0.7674], ["F", "2i", 0.4991, 0.8043, 0.1505]]}}, "values": {"formation_energy_eV_per_atom": -0.258, "energy_above_hull_meV_per_atom": 292, "cohesive_energy_eV_per_atom": 5.23, "band_gap_eV": 1.75, "gap_is_direct": false, "least_direct_gap_eV": 1.79, "density_g_per_cm3": 1.6, "volume_Å3_per_atom": 9.82, "magnetic_order": "none", "covalent_groups_of_non_metals_per_formula_unit": {"C18H11F5": 1}, "dimensions_of_bonding": 0, "is_polar": false, "nearest_neighbours_Å": {"C–H": 1.08, "C–F": 1.33, "C–C": 1.36}, "neighbours": {"C1 and C3": "3 C at 1.40 to 1.45 Å", "C2, C5, C6, C7, C11, C12, C14, C15, C16, C17 and C18": "1 H at 1.08 to 1.09 Å and 2 C at 1.36 to 1.45 Å (C–C–C 120 to 127°)", "C4, C8, C9, C10 and C13": "1 F at 1.33 to 1.34 Å and 2 C at 1.38 to 1.40 Å", "H1, H2, H3, H4, H5, H6, H7, H8, H9, H10 and H11": "1 C at 1.08 to 1.09 Å", "F1, F2, F3, F4 and F5": "1 C at 1.33 to 1.34 Å"}, "lowest_mixture_of_other_formulas": [{"formula": "C", "share_of_atoms": 0.485}, {"formula": "HF", "space_group": "Cmc2_1", "share_of_atoms": 0.294, "formation_energy_eV_per_atom": -1.678, "structure_is_from": "our own calculations"}, {"formula": "CH4", "space_group": "I-43m", "share_of_atoms": 0.221, "formation_energy_eV_per_atom": -0.258, "structure_is_from": "the Materials Project"}], "energy_above_that_mixture_meV_per_atom": 292}, "measured": ["Measured at 183 K: a = 6.091 Å, b = 8.179 Å, c = 14.720 Å, α = 78.67°, β = 87.64° and γ = 83.47° (Sonoda et al., The journal of physical chemistry. A, 2007; COD 1505115). The relaxed volume is 6.5% smaller. In the measured cell, the relaxed fractional coordinates put every atom but H within 0.13 Å of its measured place, and every H within 0.23 Å. A measured place of H is often rough, above all where it was found with X-rays, which hardly see H and put it too near the atom that it is bonded to."], "notes_on_the_results": {"notes": ["DFT reaches this structure both by itself and after a learned potential has taken the relaxation's first steps. No distortion of lower symmetry was looked for, except any that an order of spins or orbitals brings, so the crystal may be unstable against one.", "Its volume ends 7% smaller than in the measured structure from which it began. The calculation leaves out thermal and zero-point expansion.", "The strongest bonds, judged by their lengths, form separate C₁₈H₁₁F₅ groups, and the shortest contact between those is H–F at 2.42 Å. Between atoms other than H it is F–F at 2.79 Å.", "No moments survive from a start with parallel spins.", "The band gap is indirect, from the zone-boundary point k = (0.5, 0.5, 0) to the zone-boundary point k = (0.5, 0, −0.5). The least direct gap lies at a point near k = (0.5, 0.06, −0.33). Here k is in the reciprocal axes of the conventional cell.", "In our tests on crystals of molecules, so narrow a gap in r²SCAN+rVV10 was typically 25 to 40% narrower than HSE06's, which may itself be too narrow."]}, "run_times": {"relaxation_and_ground_state": ["The learned potential PET-MAD, first guess at the structure, which DFT may not use (68 atoms): 55 s on 4 vCPUs (AMD EPYC).", "r²SCAN+rVV10 single point, 2 runs (68 atoms, 18 k-points, spin-polarised): 25 to 40 s each on 16 vCPUs (Intel Xeon).", "r²SCAN+rVV10 relaxation, 5 runs (68 atoms): from 12 s (18 k-points, 2 steps) to 55 s (18 k-points, 13 steps) on 16 vCPUs (Intel Xeon), summing to 2.6 min.", "r²SCAN+rVV10 single point with band energies, 3 runs (68 atoms, 18 k-points): from 26 s (bands at 55 k-points) to 36 s (bands at 45 k-points) on 16 vCPUs (Intel Xeon), summing to 93 s.", "Together these used 88 vCPU-minutes."]}}